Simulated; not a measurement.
{"formula": "Hf2PtCu3", "space_group": "P4mm", "property": "electric field gradients and quadrupole couplings", "method": {"name": "r²SCAN", "program": "dft", "known_error": "These runs use the DFT code's usual PAW data, as the ground state did."}, "notes": ["The gradients are for atoms at rest. Vzz is the tensor's principal value of largest size. A coupling is the size of eQVzz/h, for the isotope's tabulated quadrupole moment Q (Stone, IAEA, INDC(NDS)-0833, 2021). A site's number counts its element's sites in the structure's order.", "Spin–orbit coupling is left out, which can move the gradients at and beside Hf and Pt. In our tests it moved some heavy elements' by next to nothing, and Bi's in Bi₂Se₃ by over half.", "We haven't compared a gradient at Pt with measurement, so the known error doesn't cover it.", "The gradients are those of the magnetic state, whose order, uneven filling of the orbitals or slight distortion can give a site a gradient or an asymmetry that the structure's symmetry forbids. Where it makes a site's atoms differ, the largest is given. An NQR line leaves out the hyperfine field of that order, which would split it."], "caution": "The crystal's structure or ground state is in some doubt; see the notes after the results.", "structure": {"cell": {"a": 3.355, "c": 8.276}, "sites": [["Hf", "1a", 0, 0, 0], ["Hf", "1b", 0.5, 0.5, 0.4976], ["Pt", "1a", 0, 0, 0.6634], ["Cu", "1a", 0, 0, 0.3198], ["Cu", "1b", 0.5, 0.5, 0.172], ["Cu", "1b", 0.5, 0.5, 0.835]], "relaxed_in": "r²SCAN", "starting_structure": "a calculated one from the Open Quantum Materials Database"}, "values": {"sites": {"Hf1": {"Vzz_1e21_V_per_m2": -2.22, "asymmetry": 0.0, "isotope": "177Hf", "quadrupole_coupling_size_MHz": 181, "highest_NQR_line_MHz": 38.8}, "Hf2": {"Vzz_1e21_V_per_m2": 6.57, "asymmetry": 0.0, "isotope": "177Hf", "quadrupole_coupling_size_MHz": 536, "highest_NQR_line_MHz": 115}, "Pt": {"Vzz_1e21_V_per_m2": -16.8, "asymmetry": 0.0, "Vzz_axis": "along c (along its bonds to Cu and Hf)"}, "Cu1": {"Vzz_1e21_V_per_m2": 0.97, "asymmetry": 0.0, "isotope": "63Cu", "quadrupole_coupling_size_MHz": 5.17, "highest_NQR_line_MHz": 2.59}, "Cu2": {"Vzz_1e21_V_per_m2": 1.46, "asymmetry": 0.0, "isotope": "63Cu", "quadrupole_coupling_size_MHz": 7.74, "highest_NQR_line_MHz": 3.87}, "Cu3": {"Vzz_1e21_V_per_m2": -0.83, "asymmetry": 0.0, "isotope": "63Cu", "quadrupole_coupling_size_MHz": 4.41, "highest_NQR_line_MHz": 2.2}}}, "ground_state": {"method": "r²SCAN", "program": "dft", "energy_above_hull_meV_per_atom": 68, "magnetic_order": "ferromagnetic", "kind_of_order_is_decided_in_this_method": false}, "notes_on_the_results": {"notes": ["By Löwdin's projections in the DFT code, Pt's d orbitals hold 8.95 electrons, and dxy + dx²−y² − (dxz + dyz)/2 − dz² is +0.06, with z along the axis of Vzz. These counts move charge from anions to cations, so they compare only between sites with like neighbours, and to about 0.03 electron. A positive imbalance makes Vzz more positive, but uneven p orbitals, which aren't counted, often outweigh it.", "The gradient at Pt is what is left of large parts that cancel.", "At Hf1, Hf2, Cu1, Cu2 and Cu3, a coarser mesh of k-points may change the gradient by up to a quarter, or by 0.04 × 10²¹ V/m² where it is small.", "The remaining notes are on the crystal's structure and ground state.", "The magnetic order is undecided, since a rougher run with opposed spins, which are slight within the atomic spheres, ended near or below parallel spins and wasn't followed up. DFT often gives a metal weak moments that the real one lacks, so this one's may not be real."]}, "run_times": {"this_property": ["r²SCAN single point with electric field gradients (6 atoms, 4,046 k-points, spin-polarised): 64 s on 16 vCPUs (Intel Xeon).", "r²SCAN single point with electric field gradients on a coarser k-mesh as a check (6 atoms, 1,960 k-points, spin-polarised): 2.0 min on 4 vCPUs (Intel Xeon).", "r²SCAN single point (6 atoms, 972 k-points, spin-polarised): 2.8 min on 4 vCPUs (AMD EPYC).", "Together these used 36 vCPU-minutes."]}}